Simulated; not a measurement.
{"formula": "C3H7CdCl2NO2", "space_group": "Pna2_1", "property": "Bader charges", "method": {"name": "r²SCAN+rVV10, with Bader's analysis of the density", "program": "our DFT code", "known_error": "In our tests on over 100 crystals, our DFT code's and VASP's mean charges of an element differed by 0.01 e in the median, and by about 0.3 e at most, in perchlorates, where our DFT code's match a calculation with all the electrons."}, "notes": ["Sites are numbered by element in the order of the structure's list, and are given only where an element's atoms differ by 0.05 e or more.", "A Bader charge is not an oxidation state: in a salt it's usually smaller, and in an alloy it also counts how the atoms share the space.", "Our own script averages the atoms' charges, and gives any maximum of the density on a bond between two like atoms of a non-metal or metalloid to those atoms.", "The remaining notes are on the crystal's structure and ground state.", "The gap in r²SCAN+rVV10 is typically 20 to 30% too narrow, by our tests."], "structure": {"cell": {"a": 6.87, "b": 13.218, "c": 7.456}, "sites": [["N", "4a", 0.163, 0.0266, 0], ["H", "4a", 0.0398, 0.4025, 0.0733], ["H", "4a", 0.021, 0.0322, 0.9581], ["H", "4a", 0.0998, 0.3791, 0.8512], ["H", "4a", 0.1681, 0.0474, 0.1328], ["H", "4a", 0.2056, 0.9519, 0.9934], ["H", "4a", 0.231, 0.5667, 0.2488], ["H", "4a", 0.2415, 0.6674, 0.4042], ["Cd", "4a", 0.1759, 0.2257, 0.4244], ["C", "4a", 0.0103, 0.428, 0.9359], ["C", "4a", 0.0794, 0.5365, 0.9207], ["C", "4a", 0.2022, 0.5883, 0.3874], ["O", "4a", 0.0437, 0.3944, 0.4379], ["O", "4a", 0.2394, 0.0533, 0.3958], ["Cl", "4a", 0.0994, 0.8037, 0.6841], ["Cl", "4a", 0.0877, 0.8056, 0.166]], "relaxed_in": "r²SCAN+rVV10", "starting_structure": "a measured one from the Crystallography Open Database"}, "values": {"mean_charges_e": {"N": -1.13, "H": 0.26, "Cd": 1.28, "C": 0.65, "O": -1.28, "Cl": -0.67}, "charges_of_unlike_sites_e": {"H1": 0.08, "H2": 0.49, "H3": 0.1, "H4": 0.48, "H5": 0.5, "H6": 0.05, "H7": 0.1, "C1": -0.03, "C2": 1.68, "C3": 0.3}, "mean_basin_volumes_Å3": {"N": 12.5, "H": 4.5, "Cd": 15.1, "C": 7.1, "O": 15.1, "Cl": 29.3}}, "ground_state": {"method": "r²SCAN+rVV10", "program": "our DFT code", "energy_above_hull_meV_per_atom": 87, "magnetic_order": "none"}, "notes_on_the_results": {"notes": ["The remaining notes are on the crystal's structure and ground state.", "Its volume ends 5% smaller and its cell's c ends 6% shorter than in the measured structure from which it began. The calculation leaves out thermal and zero-point expansion."]}, "run_times": {"this_property": ["Our DFT code, r²SCAN+rVV10 single point with Bader charges (64 atoms, 72 k-points): 42 s on 16 vCPUs (AMD EPYC)."]}}